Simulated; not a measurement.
{"material": "amorphous Si₁O₁.₄₅N₀.₃₆ on Si", "family": "amorphous insulators on silicon, germanium and other cubic channels", "design": {"channel": "Si", "host": "Si", "guest": null, "share": 0.3, "nitrogen": 0.2}, "what": "one periodic stack of amorphous Si₁O₁.₄₅N₀.₃₆ and Si(001), with two interfaces", "formula": "N20O80Si135", "method": "A stack is periodic, with two abrupt interfaces on Si(001), and has no native oxide, interlayer, hydrogen or fixed charge. The insulator has just enough extra anions to take the electrons of the faces' cut bonds. The insulator was melted and quenched between the faces by the learned potential PET-MAD, with every mass set to 25 u, under restraints that keep the channel whole, its back bonds free of anions, the anions apart and the film unpolarised. Then r²SCAN relaxed it for up to about eight steps at one k-point, with the channel's inner planes held, and lined up the two sides by the potentials at their atoms. The insulator's edges are medians over 6 cells of the glass alone, which PET-MAD quenched and r²SCAN relaxed. They are from PBE0 with 1/ε∞ of exact exchange, in one snapshot of PET-MAD's zero-point and 300 K vibrations. The channel's edges are HSE06's at r²SCAN's lattice, with the valence edge raised as spin–orbit coupling raises r²SCAN's. The code is our DFT code, but for the channel's lattice and spin–orbit shift and the glass's ε∞, which are VASP's.", "check_against_measurements": {"summary": "This method failed its check, against internal photoemission from one group on 12 channels and photoemission from seven groups on silicon. Between channels, a change in the insulator's conduction edge over the channel's valence edge was 0.68 eV off (root mean square), where 0.5 was allowed and predicting no change gives 0.70. A change of insulator was 0.69 eV off for electrons, against 0.64, and 0.87 for holes, against 0.92. Without silica, both were about twice as far off as predicting no change. Against internal photoemission, the conduction edges of insulators other than silica lay 0.5 eV too low on silicon, on average, and 0.5 eV too high on germanium. Barriers for holes were 0.7 eV too high on average, and Al₂O₃'s and HfO₂'s on silicon 0.9 to 2.3 eV too high. Nine of the alloy channels weren't compared, SiGe among them. The channel's gap, which the barrier for electrons subtracts, is unchecked, as are the density, the permittivity and the bonds.", "properties": {}}, "caveats": ["The potential feels no long-range field, and it sets where the ions near the interface end up, and so the interface's dipole. Melting eight pairs again in r²SCAN moved their mean barriers by up to 0.7 eV, and the standard errors leave that out.", "A stack has a gap if r²SCAN gives it over 0.3 eV at its one k-point. The others are averaged in, and the mean is unsound if they are the majority.", "By our own rule, a cell is partly crystallised if its cations' strongest Bragg peak is over half a perfect crystal's. Glassy ones have 0.15 to 0.4 of it, and some lie between.", "The hybrid's gaps of these glasses can miss those of real films by about 2 eV either way. Silica's is 9.9 eV against a measured 8.9 (Afanas'ev and Stesmans, 2000)."], "against_photoemission": "This very pair wasn't compared. In the check's SiO₂ on Si, the insulator's conduction edge over the channel's valence edge is 0.11 eV below the median of 3 series of measurements (whose values span 0.2 eV), and the barrier for holes is 1.13 eV above the median of 5 series of measurements (whose values span 0.5 eV). Nitrogen moves the valence edge, and this design may miss by another amount.", "this_stack": {"electron_barrier_ev": null, "hole_barrier_ev": null, "r2scan_gap_at_one_k_point_ev": 0.041}, "mean_of_all_stacks": {"electron_barrier_ev": null, "hole_barrier_ev": null, "percent_with_a_gap": 30.0}, "partly_crystallised": false, "strongest_bragg_peak_of_the_cations": 0.201, "mean_atom_of_the_channel_faces": {"bonds_to_insulator_anions": 2.0, "bonds_to_insulator_cations": 0.062, "bonds_along_the_face": 0.0, "share_with_under_four_bonds": 0.0}, "largest_force_left_ev_angstrom": 0.087, "quench_ps": 13.8, "structure_from_learned_potential": {"lattice_angstrom": [[10.88, 0.0, 0.0], [0.0, 10.88, 0.0], [0.0, 0.0, 32.78]], "sites_fractional": [["Si", 0.9927, 0.9572, 0.4181], ["Si", 0.2782, 0.2812, 0.4217], ["Si", 0.0233, 0.5321, 0.4157], ["Si", 0.2426, 0.7266, 0.4054], ["Si", 0.5292, 0.0286, 0.4145], ["Si", 0.7338, 0.2266, 0.416], ["Si", 0.5089, 0.4631, 0.4074], ["Si", 0.7619, 0.7748, 0.4138], ["Si", 0.1257, 0.3741, 0.3781], ["Si", 0.3716, 0.1264, 0.3772], ["Si", 0.128, 0.8707, 0.3696], ["Si", 0.3936, 0.6169, 0.3713], ["Si", 0.6406, 0.3567, 0.3666], ["Si", 0.8863, 0.1172, 0.3785], ["Si", 0.626, 0.8831, 0.3717], ["Si", 0.8698, 0.625, 0.3751], ["Si", 0.0024, 0.2482, 0.3352], ["Si", 0.2513, 0.0043, 0.3325], ["Si", 0.9957, 0.7467, 0.3312], ["Si", 0.251, 0.497, 0.333], ["Si", 0.495, 0.2436, 0.3311], ["Si", 0.7573, 0.0049, 0.3325], ["Si", 0.5049, 0.7532, 0.3313], ["Si", 0.7533, 0.501, 0.3311], ["Si", 0.125, 0.125, 0.2904], ["Si", 0.375, 0.375, 0.2904], ["Si", 0.125, 0.625, 0.2904], ["Si", 0.375, 0.875, 0.2904], ["Si", 0.625, 0.125, 0.2904], ["Si", 0.875, 0.375, 0.2904], ["Si", 0.625, 0.625, 0.2904], ["Si", 0.875, 0.875, 0.2904], ["Si", 0.0, 0.0, 0.2489], ["Si", 0.25, 0.25, 0.2489], ["Si", 0.0, 0.5, 0.2489], ["Si", 0.25, 0.75, 0.2489], ["Si", 0.5, 0.0, 0.2489], ["Si", 0.75, 0.25, 0.2489], ["Si", 0.5, 0.5, 0.2489], ["Si", 0.75, 0.75, 0.2489], ["Si", 0.125, 0.375, 0.2074], ["Si", 0.375, 0.125, 0.2074], ["Si", 0.125, 0.875, 0.2074], ["Si", 0.375, 0.625, 0.2074], ["Si", 0.625, 0.375, 0.2074], ["Si", 0.875, 0.125, 0.2074], ["Si", 0.625, 0.875, 0.2074], ["Si", 0.875, 0.625, 0.2074], ["Si", 0.0, 0.25, 0.1659], ["Si", 0.25, 0.0, 0.1659], ["Si", 0.0, 0.75, 0.1659], ["Si", 0.25, 0.5, 0.1659], ["Si", 0.5, 0.25, 0.1659], ["Si", 0.75, 0.0, 0.1659], ["Si", 0.5, 0.75, 0.1659], ["Si", 0.75, 0.5, 0.1659], ["Si", 0.125, 0.125, 0.1245], ["Si", 0.375, 0.375, 0.1245], ["Si", 0.125, 0.625, 0.1245], ["Si", 0.375, 0.875, 0.1245], ["Si", 0.625, 0.125, 0.1245], ["Si", 0.875, 0.375, 0.1245], ["Si", 0.625, 0.625, 0.1245], ["Si", 0.875, 0.875, 0.1245], ["Si", 0.9991, 0.0045, 0.0793], ["Si", 0.2493, 0.2439, 0.082], ["Si", 0.0033, 0.5011, 0.0826], ["Si", 0.243, 0.7541, 0.0807], ["Si", 0.5015, 0.9992, 0.0815], ["Si", 0.7501, 0.2496, 0.0818], ["Si", 0.498, 0.5044, 0.0853], ["Si", 0.7473, 0.7527, 0.0829], ["Si", 0.1211, 0.3672, 0.0412], ["Si", 0.3778, 0.1217, 0.0389], ["Si", 0.1213, 0.8797, 0.0348], ["Si", 0.3663, 0.6144, 0.0427], ["Si", 0.6298, 0.3904, 0.0453], ["Si", 0.8749, 0.1343, 0.0358], ["Si", 0.6319, 0.8804, 0.0379], ["Si", 0.8781, 0.6331, 0.0435], ["Si", 0.967, 0.2944, 0.9935], ["Si", 0.2779, 0.9796, 0.9931], ["Si", 0.9654, 0.7702, 0.9948], ["Si", 0.2677, 0.4602, 0.9987], ["Si", 0.4915, 0.2799, 0.0065], ["Si", 0.7711, 0.9928, 0.9918], ["Si", 0.4772, 0.761, 0.0066], ["Si", 0.7723, 0.4953, 0.0017], ["O", 0.586, 0.3585, 0.6788], ["O", 0.6184, 0.5609, 0.8939], ["O", 0.869, 0.3491, 0.6722], ["Si", 0.895, 0.2496, 0.4875], ["O", 0.9009, 0.9329, 0.7383], ["Si", 0.9765, 0.7264, 0.5461], ["O", 0.7075, 0.5206, 0.6596], ["Si", 0.0384, 0.8889, 0.5927], ["N", 0.7486, 0.3911, 0.7431], ["O", 0.8669, 0.733, 0.5131], ["Si", 0.2957, 0.0154, 0.7393], ["O", 0.6979, 0.7349, 0.4569], ["Si", 0.8904, 0.3293, 0.7609], ["O", 0.8776, 0.8636, 0.4249], ["O", 0.5494, 0.176, 0.8091], ["O", 0.426, 0.4923, 0.4943], ["N", 0.7202, 0.0358, 0.9425], ["Si", 0.2793, 0.9469, 0.6434], ["O", 0.3842, 0.3686, 0.9876], ["O", 0.0413, 0.3793, 0.8803], ["O", 0.7025, 0.0335, 0.7701], ["N", 0.9975, 0.691, 0.9531], ["O", 0.4966, 0.6918, 0.9521], ["N", 0.1971, 0.5021, 0.957], ["Si", 0.6022, 0.1415, 0.9334], ["Si", 0.1118, 0.6752, 0.8064], ["Si", 0.485, 0.2884, 0.7131], ["Si", 0.9552, 0.1021, 0.5493], ["Si", 0.0192, 0.3573, 0.6861], ["Si", 0.64, 0.9101, 0.6595], ["O", 0.6044, 0.9607, 0.8719], ["O", 0.5586, 0.0204, 0.6393], ["Si", 0.1125, 0.2275, 0.4938], ["Si", 0.0803, 0.6288, 0.691], ["O", 0.9208, 0.3579, 0.808], ["O", 0.0639, 0.9506, 0.4621], ["N", 0.2521, 0.2806, 0.4754], ["Si", 0.8322, 0.0732, 0.6283], ["Si", 0.875, 0.0749, 0.8529], ["O", 0.4576, 0.7153, 0.5812], ["N", 0.6275, 0.1304, 0.431], ["N", 0.2309, 0.7225, 0.921], ["N", 0.391, 0.8429, 0.89], ["O", 0.1619, 0.9507, 0.8809], ["N", 0.1006, 0.103, 0.5275], ["O", 0.4711, 0.5876, 0.65], ["Si", 0.7184, 0.9255, 0.9037], ["O", 0.6698, 0.5699, 0.5141], ["O", 0.2267, 0.8785, 0.7492], ["N", 0.9469, 0.0196, 0.5932], ["Si", 0.9208, 0.7887, 0.7471], ["Si", 0.2398, 0.068, 0.899], ["O", 0.6992, 0.5885, 0.9694], ["Si", 0.371, 0.7741, 0.9363], ["Si", 0.7238, 0.7064, 0.5047], ["Si", 0.5038, 0.3209, 0.5644], ["N", 0.3733, 0.8543, 0.981], ["O", 0.335, 0.0322, 0.6066], ["O", 0.5888, 0.3497, 0.5243], ["O", 0.925, 0.0292, 0.8092], ["Si", 0.0511, 0.486, 0.508], ["O", 0.9553, 0.7613, 0.5949], ["Si", 0.052, 0.2492, 0.9037], ["Si", 0.6374, 0.2421, 0.8431], ["N", 0.2437, 0.1552, 0.7505], ["Si", 0.48, 0.0504, 0.5981], ["O", 0.3626, 0.0713, 0.8693], ["O", 0.1898, 0.7493, 0.8395], ["O", 0.6587, 0.7929, 0.5378], ["O", 0.7836, 0.9438, 0.6509], ["O", 0.3658, 0.82, 0.6473], ["Si", 0.62, 0.4285, 0.7736], ["Si", 0.6801, 0.6876, 0.7836], ["O", 0.84, 0.4892, 0.8689], ["O", 0.9761, 0.7181, 0.706], ["N", 0.4474, 0.9858, 0.7593], ["O", 0.3608, 0.3407, 0.5498], ["N", 0.2793, 0.0305, 0.6859], ["N", 0.6431, 0.3976, 0.8258], ["Si", 0.5152, 0.8537, 0.7445], ["N", 0.0112, 0.3375, 0.5139], ["Si", 0.1287, 0.9589, 0.5069], ["Si", 0.3137, 0.4014, 0.5069], ["N", 0.1134, 0.2493, 0.675], ["O", 0.2906, 0.7797, 0.4483], ["Si", 0.1306, 0.6298, 0.9461], ["O", 0.6086, 0.8813, 0.7067], ["Si", 0.4646, 0.9796, 0.8878], ["O", 0.056, 0.505, 0.6688], ["O", 0.6063, 0.783, 0.6364], ["O", 0.4944, 0.3766, 0.7528], ["Si", 0.3695, 0.8696, 0.4764], ["Si", 0.7019, 0.5202, 0.8549], ["Si", 0.7441, 0.4053, 0.6906], ["O", 0.0463, 0.5571, 0.8264], ["O", 0.3611, 0.278, 0.6881], ["O", 0.0335, 0.241, 0.9521], ["O", 0.7678, 0.1724, 0.8408], ["O", 0.837, 0.9471, 0.8756], ["O", 0.2112, 0.6427, 0.7704], ["O", 0.5925, 0.8047, 0.7834], ["O", 0.8839, 0.1834, 0.7502], ["O", 0.7953, 0.7148, 0.7543], ["O", 0.4176, 0.7449, 0.7322], ["Si", 0.5165, 0.8119, 0.5488], ["Si", 0.4694, 0.7269, 0.6303], ["O", 0.7995, 0.3044, 0.4542], ["O", 0.601, 0.2246, 0.8911], ["Si", 0.9638, 0.4466, 0.8454], ["O", 0.9894, 0.5238, 0.4641], ["O", 0.6017, 0.4764, 0.4466], ["O", 0.4411, 0.7835, 0.5079], ["O", 0.2443, 0.0377, 0.9481], ["Si", 0.6365, 0.6542, 0.9319], ["N", 0.8403, 0.1524, 0.5227], ["O", 0.0093, 0.7616, 0.7852], ["O", 0.2, 0.495, 0.5097], ["O", 0.0161, 0.5841, 0.5432], ["O", 0.1466, 0.8941, 0.626], ["O", 0.6028, 0.574, 0.7657], ["O", 0.2755, 0.9577, 0.5005], ["O", 0.4865, 0.0465, 0.9321], ["O", 0.5176, 0.1848, 0.582], ["O", 0.5848, 0.2336, 0.9705], ["O", 0.1888, 0.2032, 0.893], ["Si", 0.2707, 0.7415, 0.7383], ["O", 0.4644, 0.9507, 0.4512], ["O", 0.0131, 0.1943, 0.4572], ["O", 0.5118, 0.953, 0.5627], ["O", 0.6966, 0.7842, 0.9183], ["O", 0.137, 0.628, 0.4165], ["O", 0.7193, 0.6462, 0.8287], ["Si", 0.57, 0.4786, 0.6438], ["Si", 0.5633, 0.0914, 0.7681], ["Si", 0.8514, 0.047, 0.7667], ["O", 0.548, 0.4166, 0.6003], ["Si", 0.2326, 0.8192, 0.8796], ["O", 0.8696, 0.8826, 0.9824], ["O", 0.214, 0.6829, 0.6949], ["O", 0.9645, 0.1491, 0.8821], ["N", 0.0748, 0.853, 0.5411], ["Si", 0.5749, 0.4708, 0.4952], ["N", 0.8595, 0.392, 0.9797], ["Si", 0.2327, 0.1871, 0.6996], ["O", 0.9978, 0.3958, 0.7348], ["O", 0.5648, 0.1701, 0.7255], ["O", 0.393, 0.3769, 0.4203]]}, "structure_after_r2scan": {"lattice_angstrom": [[10.88, 0.0, 0.0], [0.0, 10.88, 0.0], [0.0, 0.0, 32.78]], "sites_fractional": [["Si", 0.9902, 0.9586, 0.4187], ["Si", 0.2768, 0.2842, 0.4225], ["Si", 0.0241, 0.5376, 0.417], ["Si", 0.2413, 0.7297, 0.4058], ["Si", 0.5279, 0.0306, 0.4162], ["Si", 0.7342, 0.2322, 0.4161], ["Si", 0.5068, 0.4655, 0.4087], ["Si", 0.7609, 0.7769, 0.415], ["Si", 0.1245, 0.3772, 0.379], ["Si", 0.3698, 0.1278, 0.3779], ["Si", 0.1251, 0.8723, 0.3698], ["Si", 0.3918, 0.6185, 0.3722], ["Si", 0.6384, 0.3615, 0.3671], ["Si", 0.886, 0.1189, 0.3787], ["Si", 0.6242, 0.883, 0.3728], ["Si", 0.8696, 0.6271, 0.3759], ["Si", 0.0025, 0.2495, 0.3353], ["Si", 0.2513, 0.0042, 0.3327], ["Si", 0.995, 0.7471, 0.3315], ["Si", 0.2512, 0.4975, 0.3335], ["Si", 0.495, 0.2444, 0.3319], ["Si", 0.7563, 0.0047, 0.3333], ["Si", 0.5043, 0.7532, 0.3317], ["Si", 0.754, 0.5024, 0.3313], ["Si", 0.125, 0.125, 0.2904], ["Si", 0.375, 0.375, 0.2904], ["Si", 0.125, 0.625, 0.2904], ["Si", 0.375, 0.875, 0.2904], ["Si", 0.625, 0.125, 0.2904], ["Si", 0.875, 0.375, 0.2904], ["Si", 0.625, 0.625, 0.2904], ["Si", 0.875, 0.875, 0.2904], ["Si", 0.0, 0.0, 0.2489], ["Si", 0.25, 0.25, 0.2489], ["Si", 0.0, 0.5, 0.2489], ["Si", 0.25, 0.75, 0.2489], ["Si", 0.5, 0.0, 0.2489], ["Si", 0.75, 0.25, 0.2489], ["Si", 0.5, 0.5, 0.2489], ["Si", 0.75, 0.75, 0.2489], ["Si", 0.125, 0.375, 0.2074], ["Si", 0.375, 0.125, 0.2074], ["Si", 0.125, 0.875, 0.2074], ["Si", 0.375, 0.625, 0.2074], ["Si", 0.625, 0.375, 0.2074], ["Si", 0.875, 0.125, 0.2074], ["Si", 0.625, 0.875, 0.2074], ["Si", 0.875, 0.625, 0.2074], ["Si", 0.0, 0.25, 0.1659], ["Si", 0.25, 0.0, 0.1659], ["Si", 0.0, 0.75, 0.1659], ["Si", 0.25, 0.5, 0.1659], ["Si", 0.5, 0.25, 0.1659], ["Si", 0.75, 0.0, 0.1659], ["Si", 0.5, 0.75, 0.1659], ["Si", 0.75, 0.5, 0.1659], ["Si", 0.125, 0.125, 0.1245], ["Si", 0.375, 0.375, 0.1245], ["Si", 0.125, 0.625, 0.1245], ["Si", 0.375, 0.875, 0.1245], ["Si", 0.625, 0.125, 0.1245], ["Si", 0.875, 0.375, 0.1245], ["Si", 0.625, 0.625, 0.1245], ["Si", 0.875, 0.875, 0.1245], ["Si", 0.9972, 0.0048, 0.0797], ["Si", 0.248, 0.2445, 0.0826], ["Si", 0.0023, 0.5015, 0.0831], ["Si", 0.242, 0.7545, 0.081], ["Si", 0.4999, 0.9999, 0.082], ["Si", 0.7491, 0.2506, 0.0824], ["Si", 0.4962, 0.5055, 0.0858], ["Si", 0.7456, 0.7539, 0.0838], ["Si", 0.12, 0.3675, 0.0421], ["Si", 0.3745, 0.121, 0.0396], ["Si", 0.1179, 0.8791, 0.0355], ["Si", 0.3627, 0.6128, 0.0431], ["Si", 0.6266, 0.3895, 0.0463], ["Si", 0.8712, 0.1336, 0.0364], ["Si", 0.6288, 0.8798, 0.0387], ["Si", 0.8766, 0.6345, 0.0451], ["Si", 0.9651, 0.293, 0.9957], ["Si", 0.2723, 0.9791, 0.9946], ["Si", 0.9627, 0.769, 0.9964], ["Si", 0.2655, 0.4595, 0.9997], ["Si", 0.4881, 0.2788, 0.0081], ["Si", 0.7671, 0.9894, 0.9934], ["Si", 0.4716, 0.7624, 0.009], ["Si", 0.7676, 0.4979, 0.0045], ["O", 0.5715, 0.361, 0.6814], ["O", 0.6104, 0.5561, 0.8973], ["O", 0.8546, 0.3472, 0.6745], ["Si", 0.8906, 0.2544, 0.4882], ["O", 0.8853, 0.9304, 0.7406], ["Si", 0.9714, 0.7289, 0.547], ["O", 0.6957, 0.5207, 0.6622], ["Si", 0.0305, 0.8926, 0.5933], ["N", 0.7343, 0.3898, 0.7453], ["O", 0.8604, 0.7347, 0.5148], ["Si", 0.2852, 0.0169, 0.7409], ["O", 0.6943, 0.736, 0.4577], ["Si", 0.8764, 0.3279, 0.7625], ["O", 0.8728, 0.869, 0.4273], ["O", 0.5368, 0.175, 0.811], ["O", 0.4211, 0.4959, 0.4959], ["N", 0.7131, 0.032, 0.9444], ["Si", 0.2703, 0.9504, 0.6444], ["O", 0.382, 0.3678, 0.9887], ["O", 0.0299, 0.3774, 0.8812], ["O", 0.6893, 0.0339, 0.772], ["N", 0.9913, 0.6861, 0.9554], ["O", 0.4905, 0.6906, 0.954], ["N", 0.1911, 0.4979, 0.9582], ["Si", 0.5955, 0.1381, 0.9353], ["Si", 0.101, 0.6749, 0.8081], ["Si", 0.4695, 0.2889, 0.7153], ["Si", 0.948, 0.1033, 0.5494], ["Si", 0.0047, 0.3574, 0.6881], ["Si", 0.6299, 0.9137, 0.6609], ["O", 0.596, 0.9588, 0.8742], ["O", 0.5469, 0.0236, 0.6412], ["Si", 0.1076, 0.2305, 0.4948], ["Si", 0.0676, 0.6305, 0.6921], ["O", 0.9057, 0.3567, 0.8097], ["O", 0.0626, 0.9531, 0.4625], ["N", 0.2473, 0.2832, 0.4763], ["Si", 0.8204, 0.0766, 0.6275], ["Si", 0.8641, 0.0739, 0.8546], ["O", 0.4528, 0.7149, 0.5821], ["N", 0.6269, 0.1354, 0.4299], ["N", 0.2241, 0.7204, 0.9234], ["N", 0.3833, 0.8412, 0.8922], ["O", 0.1545, 0.9468, 0.8825], ["N", 0.0943, 0.1055, 0.5286], ["O", 0.461, 0.591, 0.6516], ["Si", 0.7108, 0.9226, 0.9053], ["O", 0.6632, 0.5738, 0.5161], ["O", 0.2151, 0.8804, 0.7504], ["N", 0.9371, 0.0222, 0.5937], ["Si", 0.9084, 0.7873, 0.7504], ["Si", 0.2305, 0.0656, 0.9004], ["O", 0.6942, 0.5898, 0.9721], ["Si", 0.3642, 0.7719, 0.9383], ["Si", 0.7177, 0.7094, 0.5057], ["Si", 0.496, 0.3236, 0.5657], ["N", 0.3665, 0.8528, 0.9829], ["O", 0.3251, 0.0382, 0.6082], ["O", 0.5833, 0.3532, 0.5263], ["O", 0.9134, 0.0306, 0.8105], ["Si", 0.0468, 0.4897, 0.5087], ["O", 0.9496, 0.7639, 0.5958], ["Si", 0.0424, 0.2478, 0.9047], ["Si", 0.625, 0.2403, 0.8451], ["N", 0.2355, 0.1567, 0.7515], ["Si", 0.4702, 0.0534, 0.5995], ["O", 0.3551, 0.0697, 0.8716], ["O", 0.1825, 0.7435, 0.8417], ["O", 0.6515, 0.7976, 0.5382], ["O", 0.7727, 0.9505, 0.6522], ["O", 0.3565, 0.8231, 0.6474], ["Si", 0.6055, 0.4272, 0.776], ["Si", 0.666, 0.6858, 0.7859], ["O", 0.8297, 0.4901, 0.8702], ["O", 0.9654, 0.7178, 0.7095], ["N", 0.4357, 0.9849, 0.7611], ["O", 0.3537, 0.3449, 0.5511], ["N", 0.2685, 0.0317, 0.6874], ["N", 0.6298, 0.396, 0.8282], ["Si", 0.5037, 0.8539, 0.7456], ["N", 0.0068, 0.3416, 0.5144], ["Si", 0.1244, 0.9625, 0.5077], ["Si", 0.3085, 0.4047, 0.5077], ["N", 0.0999, 0.2499, 0.6768], ["O", 0.2947, 0.7938, 0.4461], ["Si", 0.1245, 0.6258, 0.9479], ["O", 0.5976, 0.8836, 0.708], ["Si", 0.4565, 0.978, 0.8903], ["O", 0.0416, 0.5051, 0.6713], ["O", 0.5973, 0.7862, 0.6378], ["O", 0.4794, 0.3759, 0.7554], ["Si", 0.368, 0.8778, 0.4774], ["Si", 0.69, 0.5187, 0.8571], ["Si", 0.7303, 0.4047, 0.693], ["O", 0.0344, 0.5558, 0.8272], ["O", 0.3477, 0.2804, 0.6893], ["O", 0.0269, 0.2419, 0.9533], ["O", 0.7556, 0.1705, 0.843], ["O", 0.8284, 0.9446, 0.8768], ["O", 0.1972, 0.6445, 0.771], ["O", 0.5804, 0.8042, 0.7845], ["O", 0.8705, 0.1824, 0.7514], ["O", 0.7852, 0.71, 0.7582], ["O", 0.4052, 0.7459, 0.7334], ["Si", 0.5091, 0.8134, 0.5497], ["Si", 0.4609, 0.7294, 0.6311], ["O", 0.7958, 0.31, 0.4549], ["O", 0.5895, 0.2218, 0.8932], ["Si", 0.9524, 0.4454, 0.8464], ["O", 0.984, 0.529, 0.4651], ["O", 0.5978, 0.4788, 0.4485], ["O", 0.4324, 0.7861, 0.509], ["O", 0.2365, 0.0369, 0.9496], ["Si", 0.6302, 0.6523, 0.9343], ["N", 0.8343, 0.159, 0.5239], ["O", 0.9978, 0.7646, 0.7886], ["O", 0.1955, 0.499, 0.5103], ["O", 0.0123, 0.5872, 0.5443], ["O", 0.1369, 0.8989, 0.6271], ["O", 0.5886, 0.5725, 0.768], ["O", 0.2713, 0.9619, 0.5019], ["O", 0.4792, 0.0438, 0.9347], ["O", 0.5089, 0.187, 0.5831], ["O", 0.5818, 0.2308, 0.9724], ["O", 0.1781, 0.2001, 0.8939], ["Si", 0.2581, 0.7435, 0.7391], ["O", 0.4683, 0.962, 0.4557], ["O", 0.0073, 0.1962, 0.4585], ["O", 0.5023, 0.9531, 0.5651], ["O", 0.6907, 0.7814, 0.9202], ["O", 0.1387, 0.6325, 0.421], ["O", 0.701, 0.6462, 0.8315], ["Si", 0.5584, 0.4805, 0.6459], ["Si", 0.55, 0.0913, 0.7698], ["Si", 0.8378, 0.0465, 0.7683], ["O", 0.5384, 0.4173, 0.6025], ["Si", 0.2254, 0.8154, 0.8816], ["O", 0.8666, 0.8809, 0.9839], ["O", 0.201, 0.6856, 0.6956], ["O", 0.9523, 0.1474, 0.8844], ["N", 0.0676, 0.8573, 0.542], ["Si", 0.5696, 0.4741, 0.4969], ["N", 0.858, 0.3937, 0.9845], ["Si", 0.2205, 0.1889, 0.7011], ["O", 0.9841, 0.3947, 0.7368], ["O", 0.551, 0.1716, 0.7275], ["O", 0.3933, 0.3774, 0.4225]]}, "definitions": "The barrier for holes is the channel's valence edge less the insulator's, and that for electrons is the insulator's conduction edge less the channel's. By our own rule, the glass's valence edge passes over one filled level for every 20 anions, which in oxides usually puts it 0.2 to 0.7 eV under the highest, and with nitrogen can put it further. Its conduction edge passes over up to as many empty levels that are spread over fewer than ten atoms.", "notes_on_the_results": {"why_null": "Most of this design's stacks have no gap, so charge can cross their interfaces and pin the line-up. The mean barriers are left null, as are those of each stack with no gap."}, "run_times": ["r²SCAN and HSE06 on the channel's crystal in our DFT code (8 atoms): 26 s on 16 vCPUs (Intel Xeon).", "melt, quench and vibrations of the glass with PET-MAD, 6 runs (121 atoms): 1,526 to 1,768 s each on 4 vCPUs (Intel Xeon).", "r²SCAN relaxation of the glass in our DFT code, 6 runs (121 atoms): 119 to 493 s each on 16 vCPUs (AMD EPYC, Intel Xeon).", "levels of the glass in our DFT code, once with HSE06 and twice with dielectric-dependent PBE0, 6 runs (121 atoms): 172 to 542 s each on 16 vCPUs (AMD EPYC, Intel Xeon).", "melt and quench of the insulator on the channel with PET-MAD, 10 runs (235 atoms): 713 to 1,430 s each on 16 vCPUs (AMD EPYC, Intel Xeon).", "r²SCAN relaxation of the stack in our DFT code, 10 runs (235 atoms): 119 to 239 s each on 16 vCPUs (AMD EPYC, Intel Xeon)."]}